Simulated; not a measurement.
{"formula": "PmSm4N5", "space_group": "I4", "property": "effective masses", "method": {"name": "r²SCAN without spin–orbit coupling or phonons, as the bare bands' conductivity masses, averaged over each edge's carriers at 300 K", "program": "Our DFT code and BoltzTraP2 26.3.1"}, "notes": ["A carrier's mass is the harmonic mean over directions.", "The distance to the next band is the least at one k-point, among the states within 0.1 eV of the edge.", "Real 4f levels, which are left out, can lie within the gap, and then take the place of a band edge.", "Coordinates of k are in the reciprocal axes of the conventional cell.", "The remaining notes are on the crystal's structure and ground state.", "The crystal's structure is within 0.1 Å of space group I4/m.", "Pm and Sm are calculated as trivalent, with their 4f electrons held in the core, so those moments and levels are left out. Their PAW files are pslibrary's, regenerated with an added f projector that was set by agreement with VASP.", "Sm's empty 4f level may really lie below the conduction band, and narrow the gap."], "caution": "Some of these results are doubtful; see the notes after them.", "structure": {"cell": {"a": 8.004, "c": 5.066}, "sites": [["Pm", "2a", 0, 0, 0], ["Sm", "8c", 0.0999, 0.3003, 0.4998], ["N", "2a", 0, 0, 0.5053], ["N", "8c", 0.1005, 0.3014, 0.0061]], "relaxed_in": "r²SCAN", "starting_structure": "a calculated one from the Alexandria database"}, "values": {"electron_mass_mₑ": 0.14, "electron_masses_by_direction_mₑ": {"in the ab plane": 0.11, "along c": 0.55}, "electron_density_of_states_mass_mₑ": 0.23, "effective_density_of_conduction_states_at_300_K_per_cm3": 2.8e+18, "conduction_bottom_at": "zone-boundary point k = (1, 0, 0)", "distance_to_the_next_conduction_band_eV": 1.31, "hole_mass_mₑ": 0.5, "hole_masses_by_direction_mₑ": {"in the ab plane": 0.51, "along c": 0.47}, "hole_density_of_states_mass_mₑ": 1.2, "effective_density_of_valence_states_at_300_K_per_cm3": 3.4e+19, "valence_top_at": "Γ", "distance_to_the_next_valence_band_eV": 0.0}, "ground_state": {"method": "r²SCAN", "program": "our DFT code", "energy_above_hull_meV_per_atom": 0, "magnetic_order_without_4f_moments": "none"}, "notes_on_the_results": {"notes": ["Three bands meet at the valence top, to within 5 meV.", "The gap of these bands, 0.19 eV, is well under HSE06's, 0.66, so a light band's mass is probably too light.", "The remaining notes are on the crystal's structure and ground state.", "In r²SCAN, a gap as narrow as this crystal's is often half the real one, or less."], "on_the_method": {"known_error": "These bands' gap is far from HSE06's, which our tests don't cover, and a light band's mass can then be off by a factor of two or more."}}, "run_times": {"this_property": ["Our DFT code, r²SCAN single point with band energies, 2 runs (10 atoms, 160 k-points): 11 s (bands at 1 k-point) and 18 s (bands at 50 k-points) on 4 vCPUs (Intel Xeon).", "Our DFT code, r²SCAN single point with band energies, 5 runs (10 atoms, 160 k-points): from 12 s (bands at 259 k-points) to 17 s (bands at 320 k-points) on 16 vCPUs (Intel Xeon), summing to 72 s.", "BoltzTraP2, band interpolation and Boltzmann transport (10 atoms, 5 bands, 753 irreducible k-points): 25 s on 4 vCPUs (AMD EPYC).", "Together these used 23 vCPU-minutes."]}}